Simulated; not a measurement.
{"formula": "Mg2SnGeP4", "space_group": "I-4", "property": "point defect", "of": {"defect": "V on Sn's site"}, "method": {"name": "HSE06 supercell at one k-point, with the atoms held where r²SCAN left them after a search in PBEsol, and corrected for its size", "program": "VASP 6.6.1, with our DFT code for the band gap and the permittivities, and pydefect 0.10.1 for the correction", "known_error": "Twelve levels of V to Ni in five semiconductors, none an oxide or halide, lay 0.2 eV too near the valence band on average and up to 0.75."}, "notes": ["Charges from +1 to −3 were calculated, in a supercell of 48 atoms whose images lie 10.8 Å apart. There, at one mean-value k-point, away from Γ, VASP relaxed 23 defect structures with PBEsol, and then, with r²SCAN, the best at each charge that the defect held. A relaxation stops, often at its first step in the second functional, once it is predicted to gain under 4 meV more in the first or 8 meV in the second, and that gain is counted. One that runs out of steps may have up to 50 meV left. The size correction (after Kumagai and Oba) uses a static permittivity of 10.5 to 11.1 by axis.", "Where V has a partly filled d or f shell, its levels are less sure, since its structures and spins come from semilocal functionals, and a hybrid too can misplace such a shell.", "Only the nearest neighbours are listed, so longer bonds may be left out.", "The remaining notes are on the crystal's structure and ground state.", "The gap in r²SCAN is typically 20 to 30% too narrow, by our tests."], "caution": "Some of these results are doubtful; see the notes after them.", "values": {"host_band_gap_eV": 2.27, "stable_charges": [1, 0, -1], "transition_levels": [{"charges": "+1/0", "above_valence_band_eV": 0.04, "below_conduction_band_eV": 2.24}, {"charges": "0/-1", "above_valence_band_eV": 0.86, "below_conduction_band_eV": 1.41}]}, "structure": {"cell": {"a": 5.827, "c": 11.085}, "sites": [["Mg", "2a", 0, 0, 0], ["Mg", "2c", 0, 0.5, 0.25], ["Sn", "2b", 0, 0, 0.5], ["Ge", "2d", 0, 0.5, 0.75], ["P", "8g", 0.2329, 0.2652, 0.6309]], "relaxed_in": "r²SCAN", "starting_structure": "a calculated one from the Open Quantum Materials Database"}, "ground_state": {"method": "r²SCAN", "program": "our DFT code", "energy_above_hull_meV_per_atom": 7, "magnetic_order": "none"}, "notes_on_the_results": {"notes": ["VASP then ran HSE06 on four of the defect's structures and on the perfect cell, with the atoms held. Those are the states that were stable in r²SCAN or might become so, with any other spin that lay lowest in PBEsol but that neither of the two could hold, and the hybrid hasn't tested any other charge. The valence-band top is the perfect cell's highest level, moved by r²SCAN's step from its k-point to the true top, and the gap of 2.3 eV is HSE06's by our DFT code. These values leave out spin–orbit coupling, which hardly changes the ground state's gap.", "As the Fermi level rises through the gap, the defect's charge goes from +1 to 0, then −1. (+1/0) lies 0.04 eV above the valence-band top and 2.24 eV below the conduction-band bottom. (0/−1) lies 0.86 eV above the valence-band top and 1.41 eV below the conduction-band bottom.", "Counting from the valence-band top, the study from r²SCAN's energies, in the same gap, has (+1/0) at 0.37 eV; (0/−1) at 1.14 eV.", "At a charge of +1, it has 4 P at 2.29 Å, where Sn had 4 P at 2.52 Å. At a charge of 0, with one unpaired electron and 81% of the atoms' spin on one V, it has 4 P at 2.32 Å, where Sn had 4 P at 2.52 Å. At a charge of −1, with two unpaired electrons and 89% of the atoms' spin on one V, it has 4 P at 2.37 Å, where Sn had 4 P at 2.52 Å.", "The level (+1/0) lies so near the valence-band top that the charge +1 may not be stable."]}, "run_times": {"this_property": ["Our DFT code, r²SCAN single point (8 atoms, 4×4×4 k-mesh): 5 s on 4 vCPUs (Intel Xeon 6975P-C).", "Our DFT code, HSE06 single point with band energies (8 atoms, 4×4×4 k-mesh, bands at 2 k-points): 51 s on 16 vCPUs (AMD EPYC).", "Our DFT code, r²SCAN single point with band energies (8 atoms, 5×5×5 k-mesh, bands at 4 k-points): 8 s on 4 vCPUs (AMD EPYC).", "Our DFT code, r²SCAN DFPT Γ-point phonons, permittivity and Born charges with their ground state (8 atoms, 75 k-points, 7×7×7 k-mesh for the density and further k-points of its own for the field's response): 69 s on 4 vCPUs (AMD EPYC 9R45).", "pydefect, finite-size charge corrections, 29 runs: 2 to 3 s each on 4 vCPUs, summing to 67 s.", "Its runs, timed or not, include those on the perfect crystal, and the semilocal search for the defect's structures."]}}